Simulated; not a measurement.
{"material": "amorphous SiO₂/largely crystalline HfO₂ with an oxide layer of Tb, at 10.9×10¹⁴ cations/cm²", "family": "thinner and thicker dipole layers between amorphous silica and largely crystalline hafnia", "design": {"dopant": "Tb", "codopant": null, "share": 50, "cations": 12}, "added_cations_1e14_per_cm2": {"Tb": 10.88}, "method": "Learned potentials made this structure. NEP89 quenched the two films, and PET-MAD relaxed them, and then, with every mass set to 25 u, melted the middle of the stack at 5000 K, held it at 3200 K for 4.5 ps, cooled it to 1400 K in 9 ps and then to 100 K, and relaxed it. r²SCAN in our DFT code at 500 eV (PAW, Γ point, dipole correction) then relaxed it for up to 12 steps, towards 0.12 eV/Å. Atoms tagged 0 stayed where the potentials put them, and those tagged 2 moved as one body. The undoped stacks' and crystalline oxides' values were calculated beforehand in our DFT code, with the same PAW files. A threshold shift is the vacuum step of a blank, which is the same stack with a layer of HfO₂, less this stack's. The learned potential is poor for open 4f shells, so it melted Y in place of Tb, and only the DFT relaxation tells the two apart. There Tb is trivalent, with its 4f electrons held in the core, so their levels are left out of the gap. The blank's layer has as many cations as this one. What HSE06 adds to the blank is taken from a blank with eight. No cell was tested for whether bonds still join the silica to the hafnia.", "check_against_measurements": "At this dose the method failed its check. With La, Al and Y, mean shifts from the blank were 0.37 V off, where predicting no shift gives 0.29, though the three came out in the measured order. From the stack with no layer, which wasn't the check's zero, they were 0.20 V off. The measured values were interpolated or scaled from other doses, and the other elements and quantities are unchecked at this one. No measured shift was compared for Tb.", "limits": "There is no silicon channel, gate metal or fixed charge, and the layer was put at the interface by hand. The potentials have no explicit long-range electrostatics. PET-MAD's energies favour large dipoles more than r²SCAN's do, so it probably exaggerates differences between layers. The slab's free faces can set its gap. The melt's height is fixed by an assumed volume for each oxide, which the added thickness mostly repeats.", "note": "This is one small glass. Its step scatters from glass to glass by 0.6 to 1.2 V, depending on the layer, so only the mean of many is a prediction. A state's shares are as our DFT code divides it among the atoms, and another division would give other shares.", "caution": "Some of these results are doubtful; see the notes after them.", "zero_of_the_shifts": "The blank only adds HfO₂ to HfO₂, which should shift nothing, yet its vacuum step lies 0.41 ± 0.05 V from that of the stack with no layer, for an unknown cause. So the zero of these shifts is unsure by about that much, and those from the blank were mostly more negative than the measured ones.", "threshold_shift_of_all_cells_V": {"mean": -0.633, "standard_error": 0.089, "cells": 128, "mean_from_the_stack_with_no_layer": -0.223}, "r2SCAN": {"vacuum_step_hafnia_less_silica_eV": -2.144, "slab_gap_eV": 3.869, "highest_filled_state_shares": {"O": 0.95, "Si": 0.0, "Hf": 0.02, "Tb": 0.03}, "lowest_empty_state_shares": {"O": 0.39, "Si": 0.0, "Hf": 0.61, "Tb": 0.0}, "threshold_shift_V": -0.178, "largest_force_left_eV_per_angstrom": 0.105, "dopants": {"Tb": {"effective_coordination_number": 5.77, "oxygen_bond_angstrom": 2.296, "share_of_its_oxygens_on_Si": 0.58, "share_of_its_oxygens_on_Hf": 0.34}}, "Si_O_Si_bridges": 39, "oxygens_on_one_Si": 18, "O_O_bonds": 0}, "structure_from_the_learned_potentials": {"cell_angstrom": [10.5, 10.5, 31.0], "elements": "O O O O O Si Si O Si Si Si Si O O O O O O Si O O O Si O Si Si O Si Si O O O O O O Si O O O O Si O O O O Si Si Si O O O Si Si Si O O O O O O O Si O O O Si O O Si Si O O Hf Hf O Hf Hf O Hf O O O O O Hf O O O O Hf O O Hf Hf Hf Hf Hf O Hf O O Hf Hf O O O O O O O O Hf O O Hf O Hf O O O O O Hf O O Hf O O O O O Hf O O O O Hf O Hf O O O Hf O O O Tb Tb Tb O O O Tb O O Tb Tb Tb Tb Tb O O Tb O O O O Tb O O O O O Tb", "tags": "111000101010110100111100010011000101110011101011010100111101110001110000212121122211121111122121111122212111222222222221211111122122211121121222111111111111111111111111111111", "positions_angstrom": [[7.32, 0.782, 9.823], [2.241, 5.566, 10.949], [8.404, 10.135, 13.524], [3.056, 2.138, 5.488], [9.836, 2.84, 7.78], [6.588, 8.017, 8.737], [0.434, 8.062, 13.987], [6.633, 6.939, 7.533], [2.76, 8.247, 9.541], [5.746, 5.693, 7.045], [8.31, 6.3, 13.927], [9.728, 3.36, 6.226], [9.043, 9.613, 10.765], [4.988, 3.28, 16.627], [7.892, 8.933, 8.582], [9.888, 1.069, 12.16], [4.562, 0.267, 6.655], [6.863, 2.815, 7.72], [6.221, 7.312, 11.82], [1.816, 2.066, 12.229], [5.017, 6.426, 12.341], [6.501, 7.312, 10.199], [1.737, 2.535, 6.321], [1.404, 1.349, 7.397], [3.181, 6.99, 6.9], [0.982, 6.2, 10.199], [0.522, 5.616, 8.729], [4.098, 9.515, 7.521], [9.439, 10.0, 12.277], [4.04, 10.071, 13.181], [2.936, 9.624, 8.673], [5.341, 8.984, 8.411], [10.031, 4.957, 6.351], [10.024, 3.397, 11.645], [1.696, 6.51, 6.499], [0.481, 2.067, 11.416], [3.579, 8.544, 10.925], [1.257, 7.814, 9.949], [3.284, 7.019, 8.535], [5.412, 4.876, 8.406], [5.907, 9.808, 16.887], [0.585, 1.693, 9.867], [5.634, 8.445, 17.659], [1.871, 3.975, 7.09], [6.701, 1.615, 12.306], [6.883, 3.196, 6.126], [10.245, 4.84, 12.398], [3.786, 4.158, 15.894], [3.531, 8.483, 6.399], [3.874, 5.754, 15.984], [0.426, 2.668, 5.365], [4.487, 9.63, 11.704], [5.512, 3.273, 8.52], [0.095, 1.511, 8.353], [10.224, 6.002, 11.267], [7.568, 7.037, 12.696], [0.98, 4.714, 13.4], [8.789, 4.803, 13.295], [6.562, 4.777, 5.996], [4.87, 0.411, 10.793], [0.165, 9.06, 12.728], [8.446, 10.213, 9.366], [9.449, 0.382, 8.255], [4.343, 6.039, 6.32], [8.344, 2.953, 5.518], [6.16, 1.412, 10.779], [5.66, 2.78, 10.052], [5.95, 8.939, 12.116], [0.892, 5.282, 7.191], [4.426, 1.811, 6.278], [4.299, 2.592, 7.702], [5.72, 2.302, 5.43], [7.421, 1.805, 25.205], [0.238, 2.668, 21.538], [2.168, 0.662, 25.624], [0.537, 8.18, 21.484], [3.92, 1.812, 25.204], [9.79, 6.953, 14.093], [9.091, 0.025, 19.319], [2.165, 5.915, 25.632], [0.418, 3.065, 23.625], [9.168, 8.355, 25.573], [5.693, 9.547, 21.934], [1.886, 0.991, 18.161], [3.927, 2.966, 21.424], [5.673, 0.661, 25.627], [2.174, 1.766, 21.492], [10.127, 2.024, 14.992], [9.255, 9.24, 17.765], [7.512, 2.711, 21.518], [0.66, 9.24, 19.733], [0.416, 5.59, 23.817], [3.916, 7.065, 25.202], [2.152, 0.389, 20.017], [9.169, 9.723, 24.095], [5.901, 5.396, 20.214], [7.316, 8.184, 21.445], [5.703, 4.216, 21.979], [9.181, 5.152, 19.642], [0.086, 6.401, 20.71], [9.166, 5.913, 25.635], [0.417, 1.808, 25.205], [5.669, 9.726, 24.099], [5.661, 1.71, 21.617], [5.668, 5.917, 25.631], [3.914, 4.59, 20.074], [7.489, 1.42, 19.767], [2.159, 4.207, 22.012], [7.42, 0.34, 23.807], [5.667, 3.103, 25.579], [9.169, 3.1, 25.587], [2.167, 9.729, 24.096], [2.165, 8.356, 25.568], [0.417, 8.316, 23.615], [7.419, 7.062, 25.204], [0.417, 0.343, 23.809], [9.168, 4.472, 24.112], [7.427, 3.063, 23.626], [5.664, 8.358, 25.574], [5.381, 7.127, 21.136], [3.919, 8.317, 23.616], [3.575, 3.879, 14.289], [1.95, 5.433, 20.343], [2.114, 9.561, 21.954], [2.397, 3.454, 16.6], [5.678, 0.354, 20.118], [2.416, 7.058, 21.46], [7.423, 8.312, 23.617], [3.917, 5.589, 23.819], [9.184, 4.141, 21.78], [3.921, 0.343, 23.811], [5.668, 4.477, 24.109], [2.17, 3.103, 25.579], [9.099, 1.584, 21.935], [9.069, 3.897, 17.963], [7.318, 3.962, 19.833], [0.416, 7.064, 25.201], [7.765, 6.436, 20.593], [3.892, 8.401, 21.55], [9.167, 0.656, 25.625], [9.186, 9.011, 21.822], [7.42, 5.589, 23.818], [2.165, 4.476, 24.108], [3.92, 3.065, 23.622], [4.025, 1.653, 19.698], [7.374, 1.65, 15.261], [8.51, 2.449, 13.574], [3.052, 5.724, 12.956], [6.232, 0.086, 13.999], [2.444, 0.953, 15.416], [0.371, 8.958, 15.373], [7.592, 6.26, 15.337], [0.664, 8.014, 17.768], [7.206, 9.464, 15.961], [3.885, 9.594, 19.931], [7.316, 2.655, 17.613], [1.695, 2.624, 14.315], [9.202, 0.056, 15.799], [7.571, 7.26, 17.262], [0.407, 2.675, 17.847], [9.106, 1.265, 17.677], [2.662, 8.515, 16.95], [2.799, 9.434, 14.999], [2.067, 6.43, 18.635], [9.412, 6.553, 18.219], [0.548, 3.957, 19.788], [5.878, 0.588, 17.924], [3.708, 1.5, 17.12], [1.958, 7.545, 13.841], [6.004, 5.967, 18.325], [7.325, 9.395, 19.87], [4.796, 10.271, 15.797], [0.129, 1.312, 19.924], [3.971, 6.957, 17.683]]}, "structure_after_r2SCAN": {"cell_angstrom": [10.5, 10.5, 31.0], "elements": "O O O O O Si Si O Si Si Si Si O O O O O O Si O O O Si O Si Si O Si Si O O O O O O Si O O O O Si O O O O Si Si Si O O O Si Si Si O O O O O O O Si O O O Si O O Si Si O O Hf Hf O Hf Hf O Hf O O O O O Hf O O O O Hf O O Hf Hf Hf Hf Hf O Hf O O Hf Hf O O O O O O O O Hf O O Hf O Hf O O O O O Hf O O Hf O O O O O Hf O O O O Hf O Hf O O O Hf O O O Tb Tb Tb O O O Tb O O Tb Tb Tb Tb Tb O O Tb O O O O Tb O O O O O Tb", "tags": "111000101010110100111100010011000101110011101011010100111101110001110000212121122211121111122121111122212111222222222221211111122122211121121222111111111111111111111111111111", "positions_angstrom": [[7.297, 0.817, 9.735], [2.264, 5.588, 10.905], [8.482, 10.225, 13.448], [3.056, 2.138, 5.488], [9.836, 2.84, 7.78], [6.588, 8.017, 8.737], [0.459, 8.034, 13.874], [6.633, 6.939, 7.533], [2.757, 8.243, 9.522], [5.746, 5.693, 7.045], [8.337, 6.304, 13.823], [9.728, 3.36, 6.226], [9.064, 9.748, 10.735], [5.072, 3.3, 16.424], [7.892, 8.933, 8.582], [10.135, 1.085, 12.25], [4.562, 0.267, 6.655], [6.863, 2.815, 7.72], [6.28, 7.332, 11.779], [2.006, 2.181, 12.016], [5.107, 6.453, 12.355], [6.507, 7.28, 10.168], [1.737, 2.535, 6.321], [1.404, 1.349, 7.397], [3.181, 6.99, 6.9], [0.996, 6.22, 10.175], [0.522, 5.616, 8.729], [4.098, 9.515, 7.521], [9.531, 10.056, 12.227], [4.058, 10.111, 13.066], [2.936, 9.624, 8.673], [5.341, 8.984, 8.411], [10.031, 4.957, 6.351], [10.098, 3.4, 11.598], [1.696, 6.51, 6.499], [0.596, 2.106, 11.356], [3.612, 8.516, 10.888], [1.25, 7.835, 9.932], [3.284, 7.019, 8.535], [5.412, 4.876, 8.406], [5.858, 9.81, 16.694], [0.586, 1.647, 9.849], [5.544, 8.432, 17.404], [1.871, 3.975, 7.09], [6.766, 1.649, 12.224], [6.883, 3.196, 6.126], [10.296, 4.846, 12.357], [3.913, 4.131, 15.605], [3.531, 8.483, 6.399], [3.918, 5.741, 15.578], [0.426, 2.668, 5.365], [4.517, 9.632, 11.614], [5.512, 3.273, 8.52], [0.095, 1.511, 8.353], [10.249, 6.021, 11.251], [7.676, 7.079, 12.573], [1.014, 4.708, 13.374], [8.824, 4.805, 13.22], [6.562, 4.777, 5.996], [4.901, 0.416, 10.717], [0.181, 9.005, 12.606], [8.426, 10.241, 9.326], [9.449, 0.382, 8.255], [4.343, 6.039, 6.32], [8.344, 2.953, 5.518], [6.17, 1.438, 10.721], [5.642, 2.819, 10.06], [5.991, 8.959, 12.044], [0.892, 5.282, 7.191], [4.426, 1.811, 6.278], [4.299, 2.592, 7.702], [5.72, 2.302, 5.43], [7.39, 1.784, 24.87], [0.209, 2.597, 21.241], [2.137, 0.641, 25.289], [0.538, 8.111, 21.129], [3.889, 1.791, 24.869], [9.817, 6.934, 14.068], [9.034, -0.044, 19.146], [2.134, 5.894, 25.297], [0.386, 3.044, 23.291], [9.137, 8.334, 25.239], [5.668, 9.514, 21.62], [1.777, 1.16, 17.978], [3.897, 2.942, 21.099], [5.641, 0.64, 25.293], [2.179, 1.742, 21.214], [10.2, 2.176, 15.053], [9.221, 9.187, 17.564], [7.472, 2.687, 21.228], [0.792, 9.083, 19.388], [0.384, 5.57, 23.482], [3.884, 7.044, 24.867], [2.094, 0.352, 19.745], [9.137, 9.702, 23.76], [5.88, 5.356, 19.897], [7.277, 8.131, 21.106], [5.681, 4.204, 21.659], [9.158, 5.074, 19.336], [0.079, 6.319, 20.397], [9.134, 5.892, 25.3], [0.386, 1.787, 24.87], [5.638, 9.705, 23.764], [5.608, 1.691, 21.357], [5.636, 5.896, 25.296], [3.897, 4.552, 19.732], [7.476, 1.335, 19.578], [2.13, 4.187, 21.676], [7.389, 0.319, 23.472], [5.636, 3.083, 25.244], [9.138, 3.079, 25.252], [2.136, 9.708, 23.761], [2.133, 8.336, 25.233], [0.386, 8.296, 23.28], [7.387, 7.041, 24.869], [0.386, 0.322, 23.474], [9.136, 4.451, 23.778], [7.396, 3.042, 23.291], [5.633, 8.337, 25.239], [5.365, 7.1, 20.8], [3.887, 8.296, 23.281], [3.738, 3.748, 14.025], [1.896, 5.337, 19.968], [2.091, 9.505, 21.647], [2.507, 3.479, 16.295], [5.635, 0.325, 19.868], [2.429, 7.017, 20.986], [7.391, 8.291, 23.283], [3.886, 5.569, 23.484], [9.146, 4.119, 21.452], [3.89, 0.322, 23.477], [5.637, 4.457, 23.774], [2.138, 3.082, 25.244], [9.04, 1.602, 21.738], [9.014, 3.925, 17.596], [7.277, 3.9, 19.504], [0.385, 7.043, 24.866], [7.741, 6.388, 20.267], [3.866, 8.365, 21.213], [9.135, 0.636, 25.29], [9.17, 8.994, 21.365], [7.389, 5.568, 23.483], [2.134, 4.455, 23.773], [3.888, 3.044, 23.287], [4.016, 1.641, 19.4], [7.413, 1.683, 15.155], [8.577, 2.475, 13.511], [3.145, 5.707, 12.901], [6.256, 0.114, 13.86], [2.349, 0.917, 15.311], [0.399, 8.974, 15.226], [7.534, 6.282, 15.178], [0.647, 7.913, 17.475], [7.177, 9.492, 15.782], [3.864, 9.584, 19.63], [7.269, 2.646, 17.371], [1.798, 2.6, 14.118], [9.215, 0.033, 15.708], [7.548, 7.308, 17.097], [0.344, 2.752, 17.24], [9.125, 1.251, 17.554], [2.693, 8.488, 16.778], [2.813, 9.425, 14.845], [1.989, 6.205, 18.198], [9.399, 6.507, 17.965], [0.479, 3.83, 19.459], [5.865, 0.585, 17.72], [3.689, 1.537, 16.976], [1.971, 7.51, 13.73], [5.989, 5.936, 18.022], [7.229, 9.306, 19.524], [4.774, 10.342, 15.614], [0.102, 1.0, 19.926], [3.948, 6.847, 17.393]]}, "notes_on_the_results": {"known_limit": "Where our DFT code holds a lanthanide's 4f shell in the core, it uses pslibrary's PAW files with an added f projector. That projector was set by agreement with VASP, so a repeat in VASP isn't wholly independent. "}, "run_times": ["melt and quench of 2 cells with the learned potential PET-MAD, 64 runs (174 atoms): 2,714 to 5,619 s each on 4 vCPUs (AMD EPYC, Intel Xeon).", "r²SCAN relaxation in our DFT code, 128 runs (174 atoms): 144 to 793 s each on 16 vCPUs (AMD EPYC, Intel Xeon).", "HSE06 single point in our DFT code, 4 runs (174 atoms): 538 to 1,112 s each on 16 vCPUs (AMD EPYC, Intel Xeon)."]}